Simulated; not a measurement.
{"series": "desorption of a group V dimer, as the strain changes (reaction: 2 N (adatoms) → N₂(g); crystal: GaN; face: (0001) with N adatoms; cover of the other sites: none; at two adatoms in neighbouring hollows (bare N and bare N))", "what_changes": "the strain", "about": "These values are gathered from the members' own records, and the series may have further members that aren't given here. A pair of members is compared in the methods that have both. The methods disagree on it if two put it in opposite orders, each by more than any stated margin, and it's otherwise too close to tell if one is within that margin. Signs are counted likewise. A percentage is null where the mean size is within the margin. Agreement between methods doesn't show that they're right.", "quantities": [{"quantity": "the barrier from the lowest earlier minimum on the surface to the saddle, in eV", "methods_and_checks": ["Plane-wave PAW DFT on slabs in the DFT code, with no zero-point terms. A learned potential proposed the structures, r²SCAN+rVV10 converged them, and any other method is a single point on those. This sort of step hasn't been checked against measurements. Where 17 of our saddles' energies from the gas were set against experiments, mostly for small molecules on silicon and metals, r²SCAN+rVV10 was off by 0.38 eV on average (70% of their mean size), and too low in 16. On the same structures the error was 0.30 eV (55%) in rev-vdW-DF2, 0.28 eV (51%) in RPBE. RPBE has no dispersion term, so can put a state that dispersion binds, as it does a large adsorbed molecule, far too high. The methods' agreement is therefore also counted without it."], "members": [{"member": "strained by −3.0% in its plane", "note": "Its own record lists a doubt.", "r²SCAN+rVV10": 2.95, "HSE06-D3(BJ)": 3.22, "rev-vdW-DF2": 2.84, "RPBE": 2.94}, {"member": "strained by −1.5% in its plane", "note": "Its own record lists a doubt.", "r²SCAN+rVV10": 2.84, "HSE06-D3(BJ)": 3.11, "rev-vdW-DF2": 2.74, "RPBE": 2.84}, {"member": "none", "note": "Its own record lists a doubt.", "r²SCAN+rVV10": 2.64, "HSE06-D3(BJ)": 2.89, "rev-vdW-DF2": 2.33, "RPBE": 2.35}, {"member": "strained by +1.5% in its plane", "note": "Its own record lists a doubt.", "r²SCAN+rVV10": 2.93, "HSE06-D3(BJ)": 3.23, "rev-vdW-DF2": 2.47, "RPBE": 2.5}, {"member": "strained by +3.0% in its plane", "note": "Its own record lists a doubt.", "r²SCAN+rVV10": 2.92, "HSE06-D3(BJ)": 3.24, "rev-vdW-DF2": 2.4, "RPBE": 2.43}], "agreement": {"margin": 0.03, "all methods but RPBE": {"on_each_member's_sign": {"agree": 5, "disagree": 0}, "on_each_pair's_order": {"agree": 5, "disagree": 2, "too_close_to_tell": 3}}, "all methods": {"on_each_member's_sign": {"agree": 5, "disagree": 0}, "on_each_pair's_order": {"agree": 5, "disagree": 2, "too_close_to_tell": 3}}, "HSE06-D3(BJ) against r²SCAN+rVV10": {"on_each_member's_sign": {"agree": 5, "disagree": 0}, "on_each_pair's_order": {"agree": 7, "disagree": 0, "too_close_to_tell": 3}, "mean_difference": 0.282, "mean_absolute_difference_as_percent_of_the_mean_size": 9.9, "mean_absolute_difference_in_changes_between_members_as_percent_of_their_mean_size": 23.9}, "rev-vdW-DF2 against r²SCAN+rVV10": {"on_each_member's_sign": {"agree": 5, "disagree": 0}, "on_each_pair's_order": {"agree": 5, "disagree": 2, "too_close_to_tell": 3}, "mean_difference": -0.3, "mean_absolute_difference_as_percent_of_the_mean_size": 10.5, "mean_absolute_difference_in_changes_between_members_as_percent_of_their_mean_size": 167.6}, "RPBE against r²SCAN+rVV10": {"on_each_member's_sign": {"agree": 5, "disagree": 0}, "on_each_pair's_order": {"agree": 5, "disagree": 2, "too_close_to_tell": 3}, "mean_difference": -0.244, "mean_absolute_difference_as_percent_of_the_mean_size": 8.5, "mean_absolute_difference_in_changes_between_members_as_percent_of_their_mean_size": 197.2}}}, {"quantity": "the largest rise on the whole way from the reactants to the products, any desorption included, in eV", "methods_and_checks": ["Plane-wave PAW DFT on slabs in the DFT code, with no zero-point terms. A learned potential proposed the structures, r²SCAN+rVV10 converged them, and any other method is a single point on those. This sort of step hasn't been checked against measurements. Where 17 of our saddles' energies from the gas were set against experiments, mostly for small molecules on silicon and metals, r²SCAN+rVV10 was off by 0.38 eV on average (70% of their mean size), and too low in 16. On the same structures the error was 0.30 eV (55%) in rev-vdW-DF2, 0.28 eV (51%) in RPBE. RPBE has no dispersion term, so can put a state that dispersion binds, as it does a large adsorbed molecule, far too high. The methods' agreement is therefore also counted without it."], "members": [{"member": "strained by −3.0% in its plane", "note": "Its own record lists a doubt.", "r²SCAN+rVV10": 2.95, "HSE06-D3(BJ)": 3.22, "rev-vdW-DF2": 2.84, "RPBE": 2.94}, {"member": "strained by −1.5% in its plane", "note": "Its own record lists a doubt.", "r²SCAN+rVV10": 2.84, "HSE06-D3(BJ)": 3.11, "rev-vdW-DF2": 2.74, "RPBE": 2.84}, {"member": "none", "note": "Its own record lists a doubt.", "r²SCAN+rVV10": 2.64, "HSE06-D3(BJ)": 2.89, "rev-vdW-DF2": 2.33, "RPBE": 2.35}, {"member": "strained by +1.5% in its plane", "note": "Its own record lists a doubt.", "r²SCAN+rVV10": 2.93, "HSE06-D3(BJ)": 3.23, "rev-vdW-DF2": 2.47, "RPBE": 2.5}, {"member": "strained by +3.0% in its plane", "note": "Its own record lists a doubt.", "r²SCAN+rVV10": 2.92, "HSE06-D3(BJ)": 3.24, "rev-vdW-DF2": 2.4, "RPBE": 2.43}], "agreement": {"margin": 0.03, "all methods but RPBE": {"on_each_member's_sign": {"agree": 5, "disagree": 0}, "on_each_pair's_order": {"agree": 5, "disagree": 2, "too_close_to_tell": 3}}, "all methods": {"on_each_member's_sign": {"agree": 5, "disagree": 0}, "on_each_pair's_order": {"agree": 5, "disagree": 2, "too_close_to_tell": 3}}, "HSE06-D3(BJ) against r²SCAN+rVV10": {"on_each_member's_sign": {"agree": 5, "disagree": 0}, "on_each_pair's_order": {"agree": 7, "disagree": 0, "too_close_to_tell": 3}, "mean_difference": 0.282, "mean_absolute_difference_as_percent_of_the_mean_size": 9.9, "mean_absolute_difference_in_changes_between_members_as_percent_of_their_mean_size": 23.9}, "rev-vdW-DF2 against r²SCAN+rVV10": {"on_each_member's_sign": {"agree": 5, "disagree": 0}, "on_each_pair's_order": {"agree": 5, "disagree": 2, "too_close_to_tell": 3}, "mean_difference": -0.3, "mean_absolute_difference_as_percent_of_the_mean_size": 10.5, "mean_absolute_difference_in_changes_between_members_as_percent_of_their_mean_size": 167.6}, "RPBE against r²SCAN+rVV10": {"on_each_member's_sign": {"agree": 5, "disagree": 0}, "on_each_pair's_order": {"agree": 5, "disagree": 2, "too_close_to_tell": 3}, "mean_difference": -0.244, "mean_absolute_difference_as_percent_of_the_mean_size": 8.5, "mean_absolute_difference_in_changes_between_members_as_percent_of_their_mean_size": 197.2}}}, {"quantity": "the reaction energy, in eV", "methods_and_checks": ["Plane-wave PAW DFT on slabs in the DFT code, with no zero-point terms. A learned potential proposed the structures, r²SCAN+rVV10 converged them, and any other method is a single point on those. This sort of step hasn't been checked against measurements. Where 17 of our saddles' energies from the gas were set against experiments, mostly for small molecules on silicon and metals, r²SCAN+rVV10 was off by 0.38 eV on average (70% of their mean size), and too low in 16. On the same structures the error was 0.30 eV (55%) in rev-vdW-DF2, 0.28 eV (51%) in RPBE. RPBE has no dispersion term, so can put a state that dispersion binds, as it does a large adsorbed molecule, far too high. The methods' agreement is therefore also counted without it."], "members": [{"member": "strained by −3.0% in its plane", "note": "Its own record lists a doubt.", "r²SCAN+rVV10": 0.16, "HSE06-D3(BJ)": 0.31, "rev-vdW-DF2": 0.06, "RPBE": -0.44}, {"member": "strained by −1.5% in its plane", "note": "Its own record lists a doubt.", "r²SCAN+rVV10": 0.06, "HSE06-D3(BJ)": 0.19, "rev-vdW-DF2": -0.03, "RPBE": -0.53}, {"member": "none", "note": "Its own record lists a doubt.", "r²SCAN+rVV10": 0.15, "HSE06-D3(BJ)": 0.13, "rev-vdW-DF2": -0.34, "RPBE": -0.81}, {"member": "strained by +1.5% in its plane", "note": "Its own record lists a doubt.", "r²SCAN+rVV10": 0.15, "HSE06-D3(BJ)": 0.12, "rev-vdW-DF2": -0.41, "RPBE": -0.86}, {"member": "strained by +3.0% in its plane", "note": "Its own record lists a doubt.", "r²SCAN+rVV10": 0.03, "HSE06-D3(BJ)": 0.0, "rev-vdW-DF2": -0.61, "RPBE": -1.05}], "agreement": {"margin": 0.03, "all methods but RPBE": {"on_each_member's_sign": {"agree": 1, "disagree": 2, "too_close_to_tell": 2}, "on_each_pair's_order": {"agree": 4, "disagree": 2, "too_close_to_tell": 4}}, "all methods": {"on_each_member's_sign": {"agree": 0, "disagree": 4, "too_close_to_tell": 1}, "on_each_pair's_order": {"agree": 4, "disagree": 2, "too_close_to_tell": 4}}, "HSE06-D3(BJ) against r²SCAN+rVV10": {"on_each_member's_sign": {"agree": 4, "disagree": 0, "too_close_to_tell": 1}, "on_each_pair's_order": {"agree": 4, "disagree": 2, "too_close_to_tell": 4}, "mean_difference": 0.04, "mean_absolute_difference_as_percent_of_the_mean_size": 65.5, "mean_absolute_difference_in_changes_between_members_as_percent_of_their_mean_size": 148.6}, "rev-vdW-DF2 against r²SCAN+rVV10": {"on_each_member's_sign": {"agree": 1, "disagree": 2, "too_close_to_tell": 2}, "on_each_pair's_order": {"agree": 4, "disagree": 2, "too_close_to_tell": 4}, "mean_difference": -0.376, "mean_absolute_difference_as_percent_of_the_mean_size": 341.8, "mean_absolute_difference_in_changes_between_members_as_percent_of_their_mean_size": 445.7}, "RPBE against r²SCAN+rVV10": {"on_each_member's_sign": {"agree": 0, "disagree": 4, "too_close_to_tell": 1}, "on_each_pair's_order": {"agree": 4, "disagree": 2, "too_close_to_tell": 4}, "mean_difference": -0.848, "mean_absolute_difference_as_percent_of_the_mean_size": 770.9, "mean_absolute_difference_in_changes_between_members_as_percent_of_their_mean_size": 397.1}}}]}